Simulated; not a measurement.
{"material": "amorphous Al₃₈Nb₁₁Te₅₁ oxide", "family": "optical oxide films and glasses", "design": {"base": "Te", "second": "Al", "second_percent": 38, "third": "Nb", "third_percent": 11, "fourth": null, "fourth_percent": 0}, "nominal_atomic_percent": {"Al": 13.26, "Nb": 3.84, "O": 65.1, "Te": 17.8}, "method": "One cell of this glass, which learned potentials quenched from the melt and DFT then relaxed. One cell's values scatter about the glass's. Springs kept the hot anions from pairing. So fast a quench leaves more disorder than a real glass has, and the composition may really crystallise or unmix. VASP then calculated the cells in r²SCAN+rVV10 at one k-point, without spin. A cell counts as relaxed if no force is over 0.15 eV/Å. A learned potential proposes how the ions follow a strain or a field, and directions in which it slides are pinned. That can leave one cell's modulus a fifth too high. The moduli are Voigt's averages, an upper bound. Neighbours are counted within 1.32 times the cation's usual distance to its three nearest anions, and their means are over the cations. The mean bond length averages each kind of bond's median. The formation energy is from the elements' crystals and molecules, whose runs had their own cutoff and k-meshes, with no correction. The electrons' responses are plain r²SCAN's. The spectrum is of independent electrons on a finer mesh, with the empty bands raised by HSE06's shift. Tauc's line is fitted where α is 30,000 to 200,000 per cm, and no gap is given where it ends well below the cells' lowest transitions. The index is at 633 nm, from ε∞ in a finite field, with that spectrum's dispersion.", "check_against_measurements": {"summary": "Against measurements on dense films and bulk glasses of oxides and oxynitrides, this method's mean error, and its root-mean-square error in a change, were: density 1% low and 5% (45 cases); Young's modulus 18% low and 21% (29 cases); index 1% high and 3% (34 cases); dielectric constant κ 3% low and 37% (76 cases); Tauc gap 13% low and 23% (31 cases, and 1 with no value). Over amorphous materials of all sorts, they were 1% high and 2% for 50 bond lengths, and 1% high and 13% for 53 coordination numbers. No formation energy or thermal conductivity was compared.", "properties": {"density": {"bar": "met", "least_change_taken_as_resolved": "12%"}, "Young's modulus": {"bar": "missed, with an error in a change of 21% (23% among films), against a bar of 11% and 64% for predicting no change", "least_change_taken_as_resolved": "26%"}, "refractive index": {"bar": "missed, with an error in a change of 4.1% among films, against a bar of 3.5% and 19% for predicting no change", "least_change_taken_as_resolved": "7%"}, "dielectric constant κ": {"bar": "missed, with an error in a change of 37% (45% among films), against a bar of 15% and 90% for predicting no change", "least_change_taken_as_resolved": "57%"}, "Tauc gap": {"bar": "missed, with an error in a change of 23%, against a bar of 9% and 39% for predicting no change", "least_change_taken_as_resolved": "26%"}, "mean bond length": {"bar": "missed, with an error in a change of 2.7% among films, against a bar of 2% and 22% for predicting no change", "least_change_taken_as_resolved": "4%"}, "mean coordination number": {"bar": "missed, with an error in a change of 13% (15% among films), against a bar of 10% and 69% for predicting no change", "least_change_taken_as_resolved": "17%"}}}, "atoms_in_the_cell": {"Al": 14, "Nb": 4, "O": 67, "Te": 18}, "density_g_per_cm3": 4.688, "youngs_modulus_gpa": 65.419, "mean_coordination": 4.444, "mean_bond_length_angstrom": 1.885, "formation_energy_ev_per_atom": -2.075, "static_dielectric_constant": 15.53, "refractive_index": 1.99, "tauc_gap_ev": 3.956, "bulk_modulus_gpa": 49.809, "shear_modulus_gpa": 25.533, "electronic_dielectric_constant": 3.782, "hse06_gap_between_levels_at_gamma_ev": 3.934, "failures": [], "structure_from_the_learned_potential": {"cubic_cell_side_angstrom": 11.229, "positions_angstrom": {"Al": [[1.792, 4.925, 4.887], [4.857, 8.552, 11.134], [1.694, 7.932, 0.952], [7.409, 7.595, 7.702], [5.822, 4.491, 7.655], [8.511, 2.955, 7.978], [6.574, 10.093, 9.485], [6.577, 0.0, 1.274], [9.37, 0.281, 1.755], [6.491, 6.65, 2.13], [6.678, 1.874, 9.728], [1.736, 10.545, 8.881], [3.738, 2.93, 8.988], [4.361, 0.328, 10.485]], "Nb": [[7.38, 3.233, 1.681], [9.765, 0.185, 9.484], [6.109, 2.777, 4.822], [5.935, 10.739, 6.736]], "O": [[3.237, 2.151, 7.524], [9.844, 1.251, 4.918], [2.15, 8.806, 8.83], [8.606, 7.242, 9.003], [1.505, 6.236, 8.459], [4.353, 0.573, 1.056], [9.115, 4.513, 8.672], [7.965, 2.712, 6.238], [7.812, 3.145, 3.855], [6.774, 3.245, 8.454], [6.636, 6.024, 7.985], [6.539, 0.342, 8.281], [5.826, 1.144, 5.687], [0.793, 8.315, 2.392], [5.493, 9.352, 5.183], [1.433, 6.314, 3.944], [4.772, 9.922, 9.927], [5.487, 9.613, 1.352], [4.322, 4.493, 8.538], [7.915, 7.559, 1.667], [6.724, 8.518, 10.581], [8.102, 10.138, 1.217], [2.41, 3.179, 10.117], [4.19, 5.01, 2.414], [0.259, 1.486, 9.255], [4.151, 10.804, 7.112], [3.122, 9.042, 0.817], [8.561, 1.724, 9.302], [7.923, 1.304, 1.648], [5.122, 7.054, 1.113], [1.221, 2.214, 5.956], [0.051, 10.055, 9.288], [8.898, 5.171, 5.735], [0.37, 4.668, 5.909], [11.149, 3.53, 10.89], [4.058, 7.177, 10.186], [6.168, 7.091, 3.774], [10.599, 7.674, 5.128], [4.847, 1.87, 9.775], [5.772, 2.751, 2.744], [8.446, 10.073, 9.628], [10.075, 0.223, 0.092], [0.736, 10.85, 4.509], [2.297, 6.273, 0.897], [6.492, 0.309, 10.751], [10.154, 2.871, 7.117], [2.565, 0.357, 10.049], [6.973, 5.042, 1.806], [8.06, 7.751, 6.084], [1.528, 11.112, 7.252], [3.469, 8.16, 3.598], [9.557, 5.852, 11.028], [6.903, 3.056, 11.152], [10.73, 1.304, 2.33], [9.345, 3.748, 1.751], [6.516, 9.094, 7.866], [9.264, 10.498, 3.341], [1.844, 11.086, 1.909], [2.652, 7.822, 6.217], [4.117, 2.801, 4.497], [7.825, 10.561, 5.535], [1.928, 3.81, 3.538], [2.937, 5.125, 6.227], [6.413, 11.17, 3.136], [5.806, 4.229, 5.903], [9.689, 0.152, 7.458], [0.493, 7.848, 10.894]], "Te": [[8.474, 8.579, 0.16], [0.721, 3.458, 7.316], [3.79, 10.31, 2.16], [10.649, 4.801, 0.933], [1.217, 1.9, 10.82], [8.965, 6.769, 4.774], [1.067, 0.974, 3.259], [0.457, 7.986, 9.029], [3.972, 5.745, 0.242], [8.008, 5.557, 9.709], [3.595, 3.269, 2.721], [3.156, 6.521, 7.541], [7.508, 9.779, 3.748], [1.26, 8.124, 4.243], [9.41, 3.191, 5.07], [9.92, 10.783, 5.695], [2.745, 0.877, 6.253], [4.717, 7.623, 4.904]]}}, "structure_relaxed_by_dft": {"cubic_cell_side_angstrom": 11.341, "positions_angstrom": {"Al": [[1.844, 5.011, 4.978], [4.905, 8.66, 11.24], [1.75, 8.039, 1.011], [7.468, 7.651, 7.771], [5.885, 4.515, 7.731], [8.577, 2.984, 8.047], [6.637, 10.2, 9.55], [6.608, 11.327, 1.256], [9.406, 0.288, 1.746], [6.545, 6.685, 2.14], [6.737, 1.885, 9.822], [1.744, 10.659, 9.026], [3.802, 2.943, 9.048], [4.408, 0.329, 10.582]], "Nb": [[7.419, 3.244, 1.686], [9.842, 0.183, 9.568], [6.172, 2.793, 4.879], [6.027, 10.832, 6.773]], "O": [[3.322, 2.152, 7.572], [9.926, 1.259, 4.976], [2.148, 8.919, 8.977], [8.645, 7.299, 9.099], [1.496, 6.377, 8.534], [4.453, 0.555, 1.056], [9.151, 4.56, 8.728], [8.049, 2.745, 6.297], [7.898, 3.119, 3.898], [6.836, 3.252, 8.534], [6.714, 6.057, 8.058], [6.6, 0.318, 8.336], [5.931, 1.138, 5.711], [0.879, 8.429, 2.471], [5.593, 9.415, 5.236], [1.47, 6.404, 4.036], [4.82, 10.034, 10.02], [5.526, 9.703, 1.339], [4.392, 4.509, 8.621], [7.942, 7.633, 1.636], [6.773, 8.64, 10.67], [8.145, 10.229, 1.198], [2.442, 3.164, 10.149], [4.27, 5.059, 2.433], [0.25, 1.517, 9.38], [4.231, 10.926, 7.11], [3.158, 9.174, 0.854], [8.628, 1.722, 9.35], [7.938, 1.296, 1.656], [5.208, 7.112, 1.086], [1.199, 2.145, 6.108], [0.052, 10.184, 9.425], [9.027, 5.211, 5.731], [0.419, 4.644, 5.958], [0.026, 3.632, 11.051], [4.065, 7.292, 10.33], [6.17, 7.202, 3.758], [10.689, 7.72, 5.138], [4.895, 1.86, 9.847], [5.83, 2.787, 2.789], [8.521, 10.185, 9.691], [10.07, 0.254, 0.059], [0.659, 10.925, 4.53], [2.379, 6.393, 0.967], [6.553, 0.302, 10.829], [10.23, 2.92, 7.182], [2.59, 0.362, 10.186], [7.079, 5.076, 1.864], [8.16, 7.779, 6.16], [1.616, 11.205, 7.384], [3.502, 8.288, 3.7], [9.637, 5.849, 11.087], [6.931, 3.053, 11.271], [10.84, 1.215, 2.296], [9.406, 3.68, 1.65], [6.596, 9.177, 7.932], [9.28, 10.651, 3.344], [1.935, 11.279, 2.021], [2.675, 7.931, 6.322], [4.199, 2.863, 4.55], [7.882, 10.67, 5.555], [2.039, 3.893, 3.642], [2.972, 5.253, 6.322], [6.442, 11.236, 3.136], [5.901, 4.25, 5.976], [9.822, 0.141, 7.501], [0.561, 7.95, 11.053]], "Te": [[8.497, 8.673, 0.157], [0.686, 3.453, 7.376], [3.857, 10.43, 2.175], [10.678, 4.836, 0.945], [1.251, 1.943, 10.904], [9.055, 6.835, 4.819], [1.007, 0.976, 3.33], [0.472, 8.094, 9.196], [4.01, 5.853, 0.25], [8.068, 5.609, 9.777], [3.656, 3.335, 2.778], [3.16, 6.645, 7.63], [7.568, 9.896, 3.773], [1.302, 8.21, 4.315], [9.471, 3.202, 5.112], [10.004, 10.899, 5.739], [2.781, 0.865, 6.353], [4.786, 7.712, 4.948]]}}, "run_times": ["melt and quench on the learned potential PET-MAD-S 1.6 (with VASP's single points, to correct its pressure), 6 runs (97 to 103 atoms): 7,040 to 8,413 s each on 4 vCPUs (AMD EPYC).", "r²SCAN+rVV10 relaxation in VASP, 6 runs (97 to 103 atoms): 394 to 652 s each on 16 vCPUs (AMD EPYC, Intel Xeon).", "r²SCAN response to a field in VASP, 4 runs (98 to 103 atoms): 897 to 2,662 s each on 16 vCPUs (AMD EPYC, Intel Xeon).", "r²SCAN+rVV10 force constants in VASP, 4 runs (98 to 103 atoms): 694 to 852 s each on 16 vCPUs (AMD EPYC).", "r²SCAN+rVV10 elastic constants in VASP, 6 runs (97 to 103 atoms): 616 to 1,118 s each on 16 vCPUs (AMD EPYC, Intel Xeon).", "HSE06 levels in VASP, 4 runs (98 to 103 atoms): 165 to 258 s each on 16 vCPUs (AMD EPYC, Intel Xeon).", "r²SCAN optical spectrum in VASP, 4 runs (98 to 103 atoms): 518 to 985 s each on 16 vCPUs (AMD EPYC, Intel Xeon)."]}